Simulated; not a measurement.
{"formula": "C10H7F2N3O", "space_group": "P-1", "property": "electric field gradients and quadrupole couplings", "method": {"name": "r²SCAN+rVV10", "program": "dft", "known_error": "In our tests on 74 crystals, 83 quadrupole couplings of various elements lay typically 10% from the measured ones, and within 25% four times in five, though small ones can be far off."}, "notes": ["The gradients are for atoms at rest. Vzz is the tensor's principal value of largest size. A coupling is the size of eQVzz/h, for the isotope's tabulated quadrupole moment Q (Stone, IAEA, INDC(NDS)-0833, 2021). A site's number counts its element's sites in the structure's order.", "Our tests had no ²H, and no ¹⁴N in a molecule. Where water or a CH₃, NH₃ or NH₄ group turns, a measured coupling is an average, and can be far smaller.", "The remaining notes are on the crystal's structure and ground state.", "In a crystal of molecules, the gap in r²SCAN+rVV10 was typically 35 to 45% narrower than by G₀W₀ in our tests."], "caution": "Some of these results are doubtful; see the notes after them.", "values": {"sites": {"C1": {"Vzz_1e21_V_per_m2": -4.4, "asymmetry": 0.69}, "C2": {"Vzz_1e21_V_per_m2": -4.62, "asymmetry": 0.59}, "C3": {"Vzz_1e21_V_per_m2": 1.97, "asymmetry": 0.32}, "C4": {"Vzz_1e21_V_per_m2": 1.17, "asymmetry": 0.7}, "C5": {"Vzz_1e21_V_per_m2": 3.45, "asymmetry": 0.29}, "C6": {"Vzz_1e21_V_per_m2": 1.81, "asymmetry": 0.38}, "C7": {"Vzz_1e21_V_per_m2": 3.68, "asymmetry": 0.22}, "C8": {"Vzz_1e21_V_per_m2": -2.12, "asymmetry": 0.2}, "C9": {"Vzz_1e21_V_per_m2": 4.73, "asymmetry": 0.1}, "C10": {"Vzz_1e21_V_per_m2": -1.97, "asymmetry": 0.65}, "H1": {"Vzz_1e21_V_per_m2": 2.58, "asymmetry": 0.1, "isotope": "2H", "quadrupole_coupling_size_MHz": 0.178, "highest_NQR_line_MHz": 0.138}, "H2": {"Vzz_1e21_V_per_m2": 2.9, "asymmetry": 0.09, "isotope": "2H", "quadrupole_coupling_size_MHz": 0.2, "highest_NQR_line_MHz": 0.155}, "H3": {"Vzz_1e21_V_per_m2": 2.94, "asymmetry": 0.06, "isotope": "2H", "quadrupole_coupling_size_MHz": 0.203, "highest_NQR_line_MHz": 0.156}, "H4": {"Vzz_1e21_V_per_m2": 2.54, "asymmetry": 0.09, "isotope": "2H", "quadrupole_coupling_size_MHz": 0.176, "highest_NQR_line_MHz": 0.136}, "H5": {"Vzz_1e21_V_per_m2": 2.93, "asymmetry": 0.09, "isotope": "2H", "quadrupole_coupling_size_MHz": 0.202, "highest_NQR_line_MHz": 0.156}, "H6": {"Vzz_1e21_V_per_m2": 2.65, "asymmetry": 0.07, "isotope": "2H", "quadrupole_coupling_size_MHz": 0.183, "highest_NQR_line_MHz": 0.141}, "H7": {"Vzz_1e21_V_per_m2": 2.88, "asymmetry": 0.03, "isotope": "2H", "quadrupole_coupling_size_MHz": 0.199, "highest_NQR_line_MHz": 0.151}, "O": {"Vzz_1e21_V_per_m2": -17.4, "asymmetry": 0.21, "isotope": "17O", "quadrupole_coupling_size_MHz": 10.8, "highest_NQR_line_MHz": 3.21}, "N1": {"Vzz_1e21_V_per_m2": -6.34, "asymmetry": 0.56, "Vzz_axis": "at 89° to its shortest bond (to C)", "isotope": "14N", "quadrupole_coupling_size_MHz": 3.13, "highest_NQR_line_MHz": 2.78}, "N2": {"Vzz_1e21_V_per_m2": -7.93, "asymmetry": 0.04, "Vzz_axis": "at 51° to its shortest bond (to C)", "isotope": "14N", "quadrupole_coupling_size_MHz": 3.92, "highest_NQR_line_MHz": 2.98}, "N3": {"Vzz_1e21_V_per_m2": -8.74, "asymmetry": 0.82, "Vzz_axis": "at 32° to its shortest bond (to C)", "isotope": "14N", "quadrupole_coupling_size_MHz": 4.32, "highest_NQR_line_MHz": 4.12}, "F1": {"Vzz_1e21_V_per_m2": 27.3, "asymmetry": 0.22}, "F2": {"Vzz_1e21_V_per_m2": 27.1, "asymmetry": 0.24}}}, "structure": {"cell": {"a": 4.65, "b": 9.672, "c": 10.361, "alpha": 77.29, "beta": 80.61, "gamma": 89.08}, "sites": [["C", "2i", 0.0635, 0.3141, 0.2605], ["C", "2i", 0.1072, 0.1647, 0.1073], ["C", "2i", 0.0961, 0.7588, 0.9619], ["C", "2i", 0.1408, 0.6025, 0.8047], ["C", "2i", 0.1654, 0.4166, 0.6599], ["C", "2i", 0.1896, 0.1973, 0.2196], ["C", "2i", 0.2169, 0.6434, 0.9167], ["C", "2i", 0.2091, 0.153, 0.6909], ["C", "2i", 0.2781, 0.4748, 0.7673], ["C", "2i", 0.3905, 0.8478, 0.435], ["H", "2i", 0.0702, 0.6026, 0.314], ["H", "2i", 0.0046, 0.1257, 0.7574], ["H", "2i", 0.1595, 0.7893, 0.0477], ["H", "2i", 0.208, 0.496, 0.5656], ["H", "2i", 0.2008, 0.8846, 0.4919], ["H", "2i", 0.3502, 0.1354, 0.2714], ["H", "2i", 0.3739, 0.5815, 0.9698], ["O", "2i", 0.4744, 0.4161, 0.8221], ["N", "2i", 0.3042, 0.2871, 0.6406], ["N", "2i", 0.3967, 0.0639, 0.6447], ["N", "2i", 0.4354, 0.7114, 0.44], ["F", "2i", 0.1467, 0.3453, 0.3692], ["F", "2i", 0.2333, 0.0541, 0.0633]], "relaxed_in": "r²SCAN+rVV10", "starting_structure": "a measured one from the Crystallography Open Database"}, "ground_state": {"method": "r²SCAN+rVV10", "program": "dft", "energy_above_hull_meV_per_atom": 338, "magnetic_order": "none"}, "notes_on_the_results": {"notes": ["By Löwdin's projections, N1's p orbital along the axis of Vzz holds 1.45 electrons, and the two across it 1.14 each on average; N2's p orbital along the axis of Vzz holds 1.58 electrons, and the two across it 1.17 each on average; N3's p orbital along the axis of Vzz holds 1.54 electrons, and the two across it 1.12 each on average. These counts move charge from anions to cations, so they compare only between sites with like neighbours, and to about 0.03 electron. In our tests such counts followed large changes of a gradient, but not always those of about 10%.", "Where the asymmetry is near 1, Vzz's sign and axis say little.", "The remaining notes are on the crystal's structure and ground state.", "Its volume ends 9% smaller than in the measured structure from which it began. The calculation leaves out thermal and zero-point expansion."]}, "run_times": {"this_property": ["r²SCAN+rVV10 single point with electric field gradients (46 atoms, 90 k-points): 17 s on 16 vCPUs (AMD EPYC).", "r²SCAN+rVV10 single point (46 atoms, 90 k-points): 31 s on 16 vCPUs (AMD EPYC).", "Together these used 13 vCPU-minutes."]}}